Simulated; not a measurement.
{"formula": "C8H10Br3Cu2NO2", "space_group": "P-1", "property": "effective masses", "method": {"name": "r²SCAN+rVV10 without spin–orbit coupling or phonons, as the bare bands' conductivity masses, averaged over each edge's carriers at 300 K", "program": "The DFT code and BoltzTraP2 26.3.1"}, "notes": ["A carrier's mass is the harmonic mean over directions.", "The distance to the next band is the least at one k-point, among the states within 0.1 eV of the edge.", "A density-of-states mass gives the effective density of states at 300 K, and can lie under the conductivity mass where a band isn't parabolic.", "Values are capped at 50 mₑ. A heavier mass is only rough, and the interpolation's noise can make it far too light.", "Coordinates of k are in the reciprocal axes of the conventional cell.", "The remaining notes are on the crystal's structure and ground state.", "r²SCAN binds monovalent Cu in halides too weakly against divalent Cu and the metal, by 0.3 to 0.5 eV for each Cu atom in our tests against measurement. So it makes the real CuCl, CuBr and CuI unstable, and halides with less Cu too stable.", "r²SCAN+rVV10 puts Cu's and Ag's filled d levels too high, so such a compound's gap is typically 0.6 to 1.1 eV too narrow, and can close."], "caution": "Some of these results are doubtful; see the notes after them.", "structure": {"cell": {"a": 7.763, "b": 8.517, "c": 10.116, "alpha": 86.56, "beta": 71.36, "gamma": 79.53}, "sites": [["N", "2i", 0.1463, 0.0196, 0.2588], ["H", "2i", 0.0763, 0.8715, 0.1364], ["H", "2i", 0.1291, 0.7133, 0.5039], ["H", "2i", 0.2035, 0.1767, 0.3807], ["H", "2i", 0.2624, 0.0324, 0.7568], ["H", "2i", 0.2691, 0.2775, 0.6446], ["H", "2i", 0.2932, 0.427, 0.5123], ["H", "2i", 0.3398, 0.4577, 0.6714], ["H", "2i", 0.3807, 0.8521, 0.2569], ["H", "2i", 0.3646, 0.9147, 0.0903], ["H", "2i", 0.4236, 0.0468, 0.1943], ["Cu", "2i", 0.0577, 0.585, 0.068], ["Cu", "2i", 0.3642, 0.4354, 0.0674], ["C", "2i", 0.0215, 0.9608, 0.2179], ["C", "2i", 0.0907, 0.8064, 0.5814], ["C", "2i", 0.0939, 0.1349, 0.3559], ["C", "2i", 0.164, 0.9854, 0.722], ["C", "2i", 0.222, 0.8682, 0.6195], ["C", "2i", 0.3432, 0.9545, 0.1954], ["C", "2i", 0.3459, 0.3712, 0.5947], ["C", "2i", 0.4239, 0.8109, 0.5572], ["O", "2i", 0.4604, 0.6954, 0.465], ["O", "2i", 0.4605, 0.1345, 0.4118], ["Br", "2i", 0.1275, 0.5449, 0.2852], ["Br", "2i", 0.2047, 0.2624, 0.9718], ["Br", "2i", 0.3493, 0.6817, 0.9004]], "relaxed_in": "r²SCAN+rVV10", "starting_structure": "a measured one from the Crystallography Open Database"}, "values": {"electron_mass_mₑ": 12, "electron_masses_by_direction_mₑ": {"at 19° from [110]": 6.6, "at 23° from [1−1−1]": 14, "at 16° from [1−11]": 39}, "electron_density_of_states_mass_mₑ": 9.4, "effective_density_of_conduction_states_at_300_K_per_cm3": 7.3e+20, "conduction_bottom_at": "near k = (−0.2, 0.39, 0.23)", "distance_to_the_next_conduction_band_eV": 0.09, "hole_mass_mₑ": 4.8, "hole_masses_by_direction_mₑ": {"along a": 1.6, "at 21° from the normal to the ab plane": "over 50", "at 21° from the normal to the ac plane": "over 50"}, "hole_density_of_states_mass_mₑ": 7.7, "effective_density_of_valence_states_at_300_K_per_cm3": 5.4e+20, "valence_top_at": "zone-boundary point k = (0, 0, 0.5)", "distance_to_the_next_valence_band_eV": 0.34}, "ground_state": {"method": "r²SCAN+rVV10", "program": "dft", "energy_above_hull_meV_per_atom": 188, "magnetic_order": "none"}, "notes_on_the_results": {"notes": ["Holes, whose edge lies at the zone-boundary point k = (0, 0, 0.5): 1.62 mₑ along a, 190 at 21° from the normal to the ab plane and 200 at 21° from the normal to the ac plane, with a harmonic mean of 4.78. Their density-of-states mass, with all bands and valleys, is 7.75 mₑ. At the edge's own wavevector, the next band lies 0.52 eV lower. Among the states within 0.1 eV of the edge, that vertical distance falls to about 0.34 eV.", "The gap of these bands, 0.24 eV, is well under HSE06's with spin–orbit coupling, 1.37, so their edges may be other states than the real ones, or have other shapes.", "The remaining notes are on the crystal's structure and ground state.", "Its volume ends 7% smaller than in the measured structure from which it began. The calculation leaves out thermal and zero-point expansion."], "on_the_method": {"known_error": "We have no test on bands as narrow as its electrons' and holes', whose masses depend strongly on the functional, and whose real carriers often hop as small polarons."}}, "run_times": {"this_property": ["r²SCAN+rVV10 single point with band energies, 5 runs (52 atoms, 45 k-points): from 16 s (bands at 1 k-point) to 74 s (bands at 320 k-points) on 16 vCPUs (AMD EPYC), summing to 3.9 min.", "BoltzTraP2, band interpolation and Boltzmann transport (52 atoms, 6 bands, 307 irreducible k-points): 3 s on 4 vCPUs (AMD EPYC).", "Together these used 63 vCPU-minutes."]}}